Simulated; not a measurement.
{"formula": "YF3", "space_group": "Pnma", "property": "point defect", "of": {"defect": "O on F's site", "site": ["F", "4c", 0.4775, 0.25, 0.912]}, "method": {"name": "DD-RSH-CAM supercell at one k-point, with the atoms relaxed from where r²SCAN left them after a search in PBEsol, and corrected for its size, with r²SCAN's changes of energy in a larger supercell of 192 atoms", "program": "VASP 6.6.1, with our DFT code for the band gap and the permittivities, and pydefect 0.10.1 for the correction", "known_error": "Four deep acceptors' levels were 0.4 to 1.2 eV deeper than measured; those tests had no larger supercell and no relaxation in the hybrid."}, "notes": ["Each charge's spin was chosen in PBEsol, at a k-point that splits degenerate levels, so a higher one may be the true one. Only the nearest neighbours are listed, so longer bonds may be left out. An element's sites are numbered in the order in which the structure lists them.", "In our tests on seven alkali halides, DD-RSH-CAM's gap was within 0.45 eV of the measured one in five, and 0.8 and 1.3 eV too wide in the two fluorides. So this gap may be too wide, and levels may lie nearer one edge or both than is given.", "The remaining notes are on the crystal's structure and ground state.", "The gap of a halide in r²SCAN is typically 25 to 35% too narrow, by our tests."], "values": {"host_band_gap_eV": 13.55, "stable_charges": [1, 0, -1], "transition_levels": [{"charges": "+1/0", "above_valence_band_eV": 4.58, "below_conduction_band_eV": 8.98}, {"charges": "0/-1", "above_valence_band_eV": 7.01, "below_conduction_band_eV": 6.55}], "capture_of_a_carrier": {"charge_before": -1, "captures": "hole", "zero_phonon_line_eV": 7.01, "relaxation_energy_eV": 2.25, "mean_phonon_energy_meV": 43, "huang_rhys_factor": 52.5, "classical_barrier_to_nonradiative_capture_eV": 2.51, "emission_peak_if_radiative_eV": 4.75, "emission_width_at_300_K_eV": 0.89}}, "structure": {"cell": {"a": 6.378, "b": 6.862, "c": 4.375}, "sites": [["Y", "4c", 0.1311, 0.25, 0.0621], ["F", "4c", 0.4775, 0.25, 0.912], ["F", "8d", 0.1653, 0.5632, 0.8798]], "relaxed_in": "r²SCAN", "starting_structure": "a measured one from the Crystallography Open Database"}, "ground_state": {"method": "r²SCAN", "program": "our DFT code", "energy_above_hull_meV_per_atom": 0, "magnetic_order": "none"}, "notes_on_the_results": {"notes": ["Charges from +1 to −1 were calculated, in a supercell of 96 atoms whose images lie 10.3 Å apart. There, at one mean-value k-point, away from Γ, VASP relaxed 54 defect structures with PBEsol, and then, with r²SCAN, the best at each charge that the defect held. A relaxation stops, often at its first step in the second functional, once it is predicted to gain under 4 meV more in the first or 8 meV in the second, and that gain is counted. One that runs out of steps may have up to 50 meV left. The size correction (after Kumagai and Oba) uses a static permittivity of 9.2 to 14.1 by axis. Each of two sites of F had its own search through the charges. The numbers here are for the site F1, on which the defect costs least in r²SCAN, to within 0.05 eV, at a charge of 0.", "VASP then relaxed the perfect cell and three of the defect's structures in DD-RSH-CAM, on the same lattice. The perfect cell's atoms moved by up to 0.08 Å, which gained 0.20 eV, and the defect's structures were given the same moves beforehand. The valence-band top is the perfect cell's highest level, moved by r²SCAN's step from its k-point to the true top. The gap of 13.55 eV is DD-RSH-CAM's by our DFT code on r²SCAN's structure, less the 0.08 eV by which relaxing narrowed it at the cell's k-point. DD-RSH-CAM's share of exact exchange falls from 100% at short range to 39% at long range, which is the inverse of the crystal's electronic permittivity, and is half way between at 0.3 Å.", "With r²SCAN, VASP also relaxed the states that are stable or nearly so in a larger supercell, of 192 atoms whose images lie 13.7 Å apart, and corrected them likewise. That changed their energies by −0.06 eV at +1, +0.01 eV at 0 and −0.01 eV at −1. DD-RSH-CAM wasn't run in that cell, and its energies at those charges are given the same changes.", "As the Fermi level rises through the gap, the defect's charge goes from +1 to 0, then −1. (+1/0) lies 4.58 eV above the valence-band top and 8.98 eV below the conduction-band bottom. (0/−1) lies 7.01 eV above the valence-band top and 6.55 eV below the conduction-band bottom.", "Counting from the valence-band top, the study from r²SCAN's energies, in HSE06's gap of 10.3 eV, has (+1/0) at 1.96 eV; (0/−1) at 4.18 eV. That puts (+1/0) 8.30 eV and (0/−1) 6.07 eV below HSE06's conduction-band bottom.", "At a charge of −1, it has 3 Y at 2.12 to 2.23 Å and 4 F at 2.59 to 2.83 Å, where F had 3 Y at 2.27 to 2.53 Å and 4 F at 2.57 to 2.74 Å. At a charge of 0, with one unpaired electron and 91% of the atoms' spin on one O, it has 3 Y at 2.34 to 2.48 Å and 6 F at 2.57 to 2.77 Å, where F had 3 Y at 2.27 to 2.53 Å and 6 F at 2.57 to 2.80 Å. At a charge of +1, with two unpaired electrons and 91% of the atoms' spin on one O, it has 2 Y at 2.39 to 2.44 Å and 8 F at 2.45 to 2.81 Å, where F had 3 Y at 2.27 to 2.53 Å and 6 F at 2.57 to 2.94 Å, and lies 0.4 Å off the site.", "The defect's own relaxation in DD-RSH-CAM gained 0.14 eV at +1, 0.01 eV at 0 and 0.03 eV at −1.", "At a charge of −1 the defect can capture a hole from the valence-band top, which frees 7.01 eV. The atoms then move, by 4.4 amu^½ Å in mass-weighted distance, and give 2.25 eV to phonons, so the emission peaks at 4.75 eV. Of that relaxation, 0.59 eV is the correction for the cell's size, mostly for the ions' polarisation beyond it. The motion and its forces are only those within the cell. By the forces that set off that motion, the phonons' mean energy is 43 meV, and so the Huang–Rhys factor is 52. That makes the band 0.73 eV wide at half its height in the cold, and 0.89 eV at 300 K. The two states' parabolas cross 2.5 eV up, which is the classical barrier to capture without light. Any error in DD-RSH-CAM's gap passes into these energies. Stiff modes rule the phonons' mean energy, so the Huang–Rhys factor is a lower bound. This hybrid's light wasn't checked against measurement.", "The levels on the other site are only for information, and are from r²SCAN's energies in the first supercell, counted from HSE06's valence-band top. On F2 it costs 0.01 eV less in mid-gap, and has (+3/+2) at 0.10 eV; (+2/+1) at 1.11 eV; (+1/0) at 1.76 eV; (0/−1) at 4.13 eV."]}, "run_times": {"this_property": ["Our DFT code, r²SCAN DFPT permittivity and Born charges with their ground state (16 atoms, 48 k-points, further k-points of its own for the field's response): 20 s on 4 vCPUs (Intel Xeon Platinum 8259CL).", "Our DFT code, RPA@r²SCAN dielectric matrix at one q-point with its ground state (16 atoms, 2 k-points, 799 empty bands, 150 eV screening cutoff): 10 s on 16 vCPUs (AMD EPYC).", "Our DFT code, DD-RSH-CAM single point (16 atoms, 45 k-points): 24 s on 16 vCPUs (AMD EPYC).", "Our DFT code, DD-RSH-CAM's screened stand-in single point with band energies (16 atoms, 45 k-points, bands at 8 k-points): 73 s on 16 vCPUs (AMD EPYC).", "Our DFT code, r²SCAN single point (16 atoms, 48 k-points): 14 s on 4 vCPUs (Intel Xeon).", "Our DFT code, HSE06 single point with band energies (16 atoms, 45 k-points, bands at 8 k-points): 62 s on 16 vCPUs (AMD EPYC).", "Our DFT code, r²SCAN single point with band energies (16 atoms, 108 k-points, bands at 4 k-points): 7 s on 4 vCPUs (AMD EPYC).", "Our DFT code, r²SCAN DFPT Γ-point phonons, permittivity and Born charges with their ground state (16 atoms, 48 k-points, further k-points of its own for the field's response): 24 s on 16 vCPUs (AMD EPYC).", "pydefect, finite-size charge corrections, 57 runs: 1 to 6 s each on 4 vCPUs, summing to 2.3 min.", "Its runs, timed or not, include those on the perfect crystal, and the semilocal search for the defect's structures."]}}